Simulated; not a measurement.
{"formula": "Cu2CdGeSe3S", "space_group": "Cm", "property": "point defect", "of": {"defect": "S vacancy"}, "method": {"name": "r²SCAN supercell at one k-point, searched from several starting structures in PBEsol, corrected for its size, and set against HSE06's band edges", "program": "VASP 6.6.1, with our DFT code for the band edges and the permittivity, and pydefect 0.10.1 for the correction", "known_error": "Seven anion vacancies' levels were 0.6 eV from measured ones on average; formation energies were 0.5 eV off for Schottky and Frenkel pairs, nearly all in halides, and a like calculation of neutral oxygen vacancies was 0.8 eV off."}, "notes": ["The remaining notes are on the crystal's structure and ground state.", "r²SCAN puts Cu's and Ag's filled d levels too high, so such a compound's gap is typically 0.6 to 1.1 eV too narrow, and can close."], "caution": "Some of these results are doubtful; see the notes after them.", "structure": {"cell": {"a": 8.054, "b": 8.074, "c": 6.76, "beta": 126.05}, "sites": [["Cu", "4b", 0, 0.2356, 0], ["Cd", "2a", 0.4869, 0, 0.4781], ["Ge", "2a", 0.9993, 0, 0.4831], ["Se", "2a", 0.6307, 0, 0.2102], ["Se", "4b", 0.1311, 0.2315, 0.757], ["S", "2a", 0.0929, 0, 0.2239]], "relaxed_in": "r²SCAN", "starting_structure": "a calculated one from the Open Quantum Materials Database"}, "values": {"host_band_gap_eV": 1.02, "stable_charges": [0], "further_charges_may_be_stable": true, "transition_levels": [], "formation_energy_with_fermi_level_at_valence_band_top_eV": {"0": 1.48}, "formation_energy_with_fermi_level_in_mid_gap_eV": 1.48, "growth_for_these_energies": {"favours_the_defect": "most", "chemical_potentials_from_elements_at_0_K_eV": {"S": -0.71}, "in_equilibrium_with": ["the phases into which the crystal would decompose, in its place", "elemental Ge", "solid GeSe₂ from the Materials Project", "solid Cu₅Ge₂S₇ (structure by analogy)", "solid Cu₅Ge₂Se₇ (structure by analogy)"]}}, "ground_state": {"method": "r²SCAN", "program": "our DFT code", "energy_above_hull_meV_per_atom": 9, "magnetic_order": "none"}, "notes_on_the_results": {"notes": ["Charges from +2 to 0 were calculated, in a supercell of 48 atoms whose images lie 10.5 Å apart. There, at one mean-value k-point, away from Γ, VASP relaxed six defect structures with PBEsol, and then, with r²SCAN, the best at each charge that the defect held. A relaxation stops, often at its first step in the second functional, once it is predicted to gain under 4 meV more in the first or 8 meV in the second, and that gain is counted. One that runs out of steps may have up to 50 meV left. The size correction (after Kumagai and Oba) uses a static permittivity of 11.6 to 12.0 by axis, from our DFT code's perturbation theory with r²SCAN. That functional gives this crystal a direct gap of only 0.30 eV, so the permittivity is a rough one, from a coarse k-mesh that avoids the points of high symmetry.", "Aligned by the mean electrostatic potential, HSE06's valence-band top lies 0.56 eV below r²SCAN's, and its conduction-band bottom 0.15 eV above r²SCAN's, whose gap is 0.31 eV with the supercell's settings. Unless it is said below, a deep level stays put while those edges move, so its depth changes by that edge's shift.", "The defect is neutral at every Fermi level, with no level in the gap.", "At a charge of 0, its 2 nearest Cu (at first 2.27 Å away) move about 0.7 Å outwards, its nearest Ge (at first 2.28 Å away) moves about 0.35 Å inwards, and its nearest Cd (at first 2.57 Å away) moves about 0.55 Å inwards.", "These energies put the crystal 9 meV per atom above its competing phases of other formulas, which is within the functional's error, so it is taken as level with them, which narrows the chemical potentials' range or fixes them.", "No run was made at a negative charge, since the search stops where PBEsol shows no level of the defect's own for more electrons, so such a state isn't ruled out."]}, "run_times": {"this_property": ["Our DFT code, r²SCAN single point (8 atoms, 60 k-points): 16 s on 4 vCPUs (Intel Xeon Platinum 8175M).", "Our DFT code, HSE06 single point with band energies (8 atoms, 80 k-points, bands at 1 k-point): 80 s on 16 vCPUs (AMD EPYC).", "Our DFT code, r²SCAN single point with band energies (8 atoms, 5×5×5 k-mesh, bands at 4 k-points): 15 s on 4 vCPUs (AMD EPYC).", "Our DFT code, r²SCAN DFPT permittivity and Born charges with their ground state (8 atoms, 48 k-points): 2.5 min on 16 vCPUs (AMD EPYC).", "Our DFT code, r²SCAN DFPT Γ-point phonons with their ground state (8 atoms, 48 k-points): 15 min on 16 vCPUs (AMD EPYC).", "pydefect, finite-size charge corrections, 3 runs: 2 s each on 4 vCPUs (AMD EPYC), summing to 6 s.", "Its runs, timed or not, include those on the perfect crystal, and any on an element, but not those behind its hull of competing phases."]}}